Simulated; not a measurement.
{"material": "amorphous Al₀.₆Mg₀.₄O₁.₁₁N₀.₁₂ on GaN", "family": "amorphous insulators on GaN and silicon carbide", "design": {"channel": "GaN", "host": "Al", "guest": "Mg", "share": 0.4, "nitrogen": 0.1}, "what": "one periodic stack of amorphous Al₀.₆Mg₀.₄O₁.₁₁N₀.₁₂ and GaN(0001), with two interfaces", "formula": "Al36Ga120Mg24H18N128O75", "method": "Quenched from the melt with the learned potential PET-MAD, and partly relaxed in r²SCAN with the channel's inner planes held. The barriers use this stack's line-up, HSE06 edges for the channel, and dielectric-dependent PBE0 edges for the vibrating glass. The channel is two mirrored halves, whose backs are capped with hydrogen and face each other across a gap.", "check_against_measurements": {"summary": "Barriers for holes were compared with 18 photoemission values from three groups, mostly of simple oxides on GaN. A change of insulator within one group's values was 0.63 eV off, against 1.03 eV for predicting no change, but among the metal oxides alone it was hardly better than predicting no change. Barriers for electrons failed the same check (1.6 eV off, no better than no change), and oxynitrides, the interface's own dipole and the other properties are unchecked.", "properties": {"barrier for holes": {"bar": "missed, with an error in a change of 0.63 eV, where 0.5 was allowed and predicting no change gives 1.03", "least_change_taken_as_resolved": "0.65 eV"}}, "failed": {"barrier for electrons": "an error in a change of 1.63 eV, against a bar of 0.50 and 1.60 for predicting no change"}}, "known_limit": "Against 12 measured cases on GaN and SiC, ten of this method's conduction edges were within about 0.8 eV, as often high as low. MgO's was about 3 eV too low, and that of an oxide of Al and Ti 1.5 eV too high. So a change in the barrier for electrons between insulators was no better than predicting none.", "caveats": ["By our own rule, a cell is partly crystallised if its cations' strongest Bragg peak is over half a perfect crystal's. Glassy ones have 0.15 to 0.4 of it, and some lie between.", "The hybrid's gaps of these glasses can miss those of real films by about 2 eV either way. Silica's is 9.9 eV against a measured 8.9 (Afanas'ev and Stesmans, 2000), and MgO's barriers on GaN are 2.3 eV for holes and 0.1 for electrons, against a measured 1.2 and 2.8 (Supardan and colleagues, 2019)."], "against_photoemission": "This very pair wasn't compared. In the check's Al₂O₃ on GaN, the insulator's conduction edge over the channel's valence edge is 0.13 eV above the median of 3 series of measurements (whose values span 0.8 eV), and the barrier for holes is within 0.1 eV of the median of 2 series of measurements (whose values span 0.8 eV). In the check's Al₀.₆₄Ti₀.₃₆O₁.₆₈ on GaN, the insulator's conduction edge over the channel's valence edge is 1.55 eV above one group's measured value, and the barrier for holes is 0.66 eV above one group's measured value. Nitrogen moves the valence edge, and this design may miss by another amount.", "quench_ps": 13.8, "partly_crystallised": false, "strongest_bragg_peak_of_the_cations": 0.249, "barriers_ev": {"electrons": 1.695, "holes": 1.061}, "r2scan_gap_at_one_k_point_ev": 1.64, "largest_force_left_ev_angstrom": 0.11, "structure_from_learned_potential": {"lattice_angstrom": [[9.567, 5.524, 0.0], [-9.567, 5.524, 0.0], [0.0, 0.0, 46.012]], "sites_fractional": [["Ga", 0.9967, 0.4991, 0.6094], ["Ga", 0.1614, 0.8309, 0.6097], ["Ga", 0.9985, 0.996, 0.6133], ["Ga", 0.1639, 0.334, 0.6093], ["Ga", 0.3285, 0.6626, 0.608], ["Ga", 0.3337, 0.1703, 0.6092], ["Ga", 0.4996, 0.5002, 0.6073], ["Ga", 0.6686, 0.8358, 0.6093], ["Ga", 0.5029, 0.0022, 0.6098], ["Ga", 0.6641, 0.3297, 0.61], ["Ga", 0.8309, 0.6651, 0.6098], ["Ga", 0.8321, 0.1647, 0.6097], ["N", 0.1638, 0.6671, 0.5954], ["N", 0.3323, 0.0001, 0.5973], ["N", 0.164, 0.1649, 0.5971], ["N", 0.3313, 0.4976, 0.5948], ["N", 0.4989, 0.8331, 0.5964], ["N", 0.5002, 0.3325, 0.5953], ["N", 0.666, 0.6685, 0.5956], ["N", 0.8356, 0.9989, 0.5957], ["N", 0.6657, 0.1663, 0.5953], ["N", 0.8284, 0.4972, 0.596], ["N", 0.9976, 0.8325, 0.596], ["N", 0.9984, 0.333, 0.5954], ["Ga", 0.1658, 0.6666, 0.5531], ["Ga", 0.3333, 0.9999, 0.5538], ["Ga", 0.1652, 0.1657, 0.5539], ["Ga", 0.3327, 0.4994, 0.5527], ["Ga", 0.5004, 0.8337, 0.5534], ["Ga", 0.5004, 0.3329, 0.5529], ["Ga", 0.6674, 0.6675, 0.5531], ["Ga", 0.8342, 0.9998, 0.5536], ["Ga", 0.667, 0.167, 0.5531], ["Ga", 0.8326, 0.4995, 0.5535], ["Ga", 0.9997, 0.8339, 0.5536], ["Ga", 0.9997, 0.333, 0.5532], ["N", 0.0, 0.5, 0.5394], ["N", 0.1667, 0.8333, 0.5394], ["N", 0.0, 0.0, 0.5394], ["N", 0.1667, 0.3333, 0.5394], ["N", 0.3333, 0.6667, 0.5394], ["N", 0.3333, 0.1667, 0.5394], ["N", 0.5, 0.5, 0.5394], ["N", 0.6667, 0.8333, 0.5394], ["N", 0.5, 0.0, 0.5394], ["N", 0.6667, 0.3333, 0.5394], ["N", 0.8333, 0.6667, 0.5394], ["N", 0.8333, 0.1667, 0.5394], ["Ga", 0.0, 0.5, 0.4969], ["Ga", 0.1667, 0.8333, 0.4969], ["Ga", 0.0, 0.0, 0.4969], ["Ga", 0.1667, 0.3333, 0.4969], ["Ga", 0.3333, 0.6667, 0.4969], ["Ga", 0.3333, 0.1667, 0.4969], ["Ga", 0.5, 0.5, 0.4969], ["Ga", 0.6667, 0.8333, 0.4969], ["Ga", 0.5, 0.0, 0.4969], ["Ga", 0.6667, 0.3333, 0.4969], ["Ga", 0.8333, 0.6667, 0.4969], ["Ga", 0.8333, 0.1667, 0.4969], ["N", 0.1667, 0.6667, 0.483], ["N", 0.3333, 1.0, 0.483], ["N", 0.1667, 0.1667, 0.483], ["N", 0.3333, 0.5, 0.483], ["N", 0.5, 0.8333, 0.483], ["N", 0.5, 0.3333, 0.483], ["N", 0.6667, 0.6667, 0.483], ["N", 0.8333, 1.0, 0.483], ["N", 0.6667, 0.1667, 0.483], ["N", 0.8333, 0.5, 0.483], ["N", 0.0, 0.8333, 0.483], ["N", 1.0, 0.3333, 0.483], ["Ga", 0.1667, 0.6667, 0.4405], ["Ga", 0.3333, 1.0, 0.4405], ["Ga", 0.1667, 0.1667, 0.4405], ["Ga", 0.3333, 0.5, 0.4405], ["Ga", 0.5, 0.8333, 0.4405], ["Ga", 0.5, 0.3333, 0.4405], ["Ga", 0.6667, 0.6667, 0.4405], ["Ga", 0.8333, 1.0, 0.4405], ["Ga", 0.6667, 0.1667, 0.4405], ["Ga", 0.8333, 0.5, 0.4405], ["Ga", 0.0, 0.8333, 0.4405], ["Ga", 1.0, 0.3333, 0.4405], ["N", 0.0, 0.5, 0.4265], ["N", 0.1667, 0.8333, 0.4265], ["N", 0.0, 0.0, 0.4265], ["N", 0.1667, 0.3333, 0.4265], ["N", 0.3333, 0.6667, 0.4265], ["N", 0.3333, 0.1667, 0.4265], ["N", 0.5, 0.5, 0.4265], ["N", 0.6667, 0.8333, 0.4265], ["N", 0.5, 0.0, 0.4265], ["N", 0.6667, 0.3333, 0.4265], ["N", 0.8333, 0.6667, 0.4265], ["N", 0.8333, 0.1667, 0.4265], ["Ga", 0.0, 0.5, 0.384], ["Ga", 0.1667, 0.8333, 0.384], ["Ga", 0.0, 0.0, 0.384], ["Ga", 0.1667, 0.3333, 0.384], ["Ga", 0.3333, 0.6667, 0.384], ["Ga", 0.3333, 0.1667, 0.384], ["Ga", 0.5, 0.5, 0.384], ["Ga", 0.6667, 0.8333, 0.384], ["Ga", 0.5, 0.0, 0.384], ["Ga", 0.6667, 0.3333, 0.384], ["Ga", 0.8333, 0.6667, 0.384], ["Ga", 0.8333, 0.1667, 0.384], ["N", 0.1667, 0.6667, 0.3701], ["N", 0.3333, 1.0, 0.3701], ["N", 0.1667, 0.1667, 0.3701], ["N", 0.3333, 0.5, 0.3701], ["N", 0.5, 0.8333, 0.3701], ["N", 0.5, 0.3333, 0.3701], ["N", 0.6667, 0.6667, 0.3701], ["N", 0.8333, 1.0, 0.3701], ["N", 0.6667, 0.1667, 0.3701], ["N", 0.8333, 0.5, 0.3701], ["N", 0.0, 0.8333, 0.3701], ["N", 1.0, 0.3333, 0.3701], ["H", 0.3333, 1.0, 0.3479], ["H", 0.1667, 0.1667, 0.3479], ["H", 0.3333, 0.5, 0.3479], ["H", 0.5, 0.8333, 0.3479], ["H", 0.6667, 0.6667, 0.3479], ["H", 0.6667, 0.1667, 0.3479], ["H", 0.8333, 0.5, 0.3479], ["H", 0.0, 0.8333, 0.3479], ["H", 1.0, 0.3333, 0.3479], ["Ga", 0.0024, 0.5046, 0.9989], ["Ga", 0.1673, 0.8279, 0.9974], ["Ga", 0.0065, 0.9978, 0.9966], ["Ga", 0.1707, 0.3349, 0.0079], ["Ga", 0.3369, 0.6702, 0.9982], ["Ga", 0.3396, 0.1672, 0.0011], ["Ga", 0.5025, 0.4988, 0.9986], ["Ga", 0.6749, 0.8354, 0.9984], ["Ga", 0.5042, 0.9986, 0.0077], ["Ga", 0.6749, 0.3322, 0.9987], ["Ga", 0.8371, 0.6672, 0.001], ["Ga", 0.8398, 0.1633, 0.9996], ["N", 0.171, 0.666, 0.0135], ["N", 0.3346, 0.9971, 0.0137], ["N", 0.1725, 0.1683, 0.0143], ["N", 0.3376, 0.5041, 0.0137], ["N", 0.5035, 0.8311, 0.0143], ["N", 0.5069, 0.3342, 0.0131], ["N", 0.6665, 0.6641, 0.0135], ["N", 0.8425, 0.0005, 0.014], ["N", 0.6732, 0.1638, 0.0147], ["N", 0.836, 0.4988, 0.0144], ["N", 0.0067, 0.8341, 0.0142], ["N", 0.0025, 0.3361, 0.0131], ["Ga", 0.1671, 0.6669, 0.0558], ["Ga", 0.331, 0.9985, 0.057], ["Ga", 0.1661, 0.1641, 0.0571], ["Ga", 0.3363, 0.5028, 0.057], ["Ga", 0.5008, 0.8312, 0.0571], ["Ga", 0.5019, 0.3342, 0.0559], ["Ga", 0.667, 0.6667, 0.0559], ["Ga", 0.835, 0.9997, 0.0558], ["Ga", 0.6689, 0.168, 0.0573], ["Ga", 0.8337, 0.5003, 0.0563], ["Ga", 0.0009, 0.8337, 0.0559], ["Ga", 0.9983, 0.3341, 0.0569], ["N", 0.0, 0.5, 0.0704], ["N", 0.1667, 0.8333, 0.0704], ["N", 0.0, 0.0, 0.0704], ["N", 0.1667, 0.3333, 0.0704], ["N", 0.3333, 0.6667, 0.0704], ["N", 0.3333, 0.1667, 0.0704], ["N", 0.5, 0.5, 0.0704], ["N", 0.6667, 0.8333, 0.0704], ["N", 0.5, 0.0, 0.0704], ["N", 0.6667, 0.3333, 0.0704], ["N", 0.8333, 0.6667, 0.0704], ["N", 0.8333, 0.1667, 0.0704], ["Ga", 0.0, 0.5, 0.1129], ["Ga", 0.1667, 0.8333, 0.1129], ["Ga", 0.0, 0.0, 0.1129], ["Ga", 0.1667, 0.3333, 0.1129], ["Ga", 0.3333, 0.6667, 0.1129], ["Ga", 0.3333, 0.1667, 0.1129], ["Ga", 0.5, 0.5, 0.1129], ["Ga", 0.6667, 0.8333, 0.1129], ["Ga", 0.5, 0.0, 0.1129], ["Ga", 0.6667, 0.3333, 0.1129], ["Ga", 0.8333, 0.6667, 0.1129], ["Ga", 0.8333, 0.1667, 0.1129], ["N", 0.1667, 0.6667, 0.1268], ["N", 0.3333, 1.0, 0.1268], ["N", 0.1667, 0.1667, 0.1268], ["N", 0.3333, 0.5, 0.1268], ["N", 0.5, 0.8333, 0.1268], ["N", 0.5, 0.3333, 0.1268], ["N", 0.6667, 0.6667, 0.1268], ["N", 0.8333, 1.0, 0.1268], ["N", 0.6667, 0.1667, 0.1268], ["N", 0.8333, 0.5, 0.1268], ["N", 0.0, 0.8333, 0.1268], ["N", 1.0, 0.3333, 0.1268], ["Ga", 0.1667, 0.6667, 0.1693], ["Ga", 0.3333, 1.0, 0.1693], ["Ga", 0.1667, 0.1667, 0.1693], ["Ga", 0.3333, 0.5, 0.1693], ["Ga", 0.5, 0.8333, 0.1693], ["Ga", 0.5, 0.3333, 0.1693], ["Ga", 0.6667, 0.6667, 0.1693], ["Ga", 0.8333, 1.0, 0.1693], ["Ga", 0.6667, 0.1667, 0.1693], ["Ga", 0.8333, 0.5, 0.1693], ["Ga", 0.0, 0.8333, 0.1693], ["Ga", 1.0, 0.3333, 0.1693], ["N", 0.0, 0.5, 0.1832], ["N", 0.1667, 0.8333, 0.1832], ["N", 0.0, 0.0, 0.1832], ["N", 0.1667, 0.3333, 0.1832], ["N", 0.3333, 0.6667, 0.1832], ["N", 0.3333, 0.1667, 0.1832], ["N", 0.5, 0.5, 0.1832], ["N", 0.6667, 0.8333, 0.1832], ["N", 0.5, 0.0, 0.1832], ["N", 0.6667, 0.3333, 0.1832], ["N", 0.8333, 0.6667, 0.1832], ["N", 0.8333, 0.1667, 0.1832], ["Ga", 0.0, 0.5, 0.2258], ["Ga", 0.1667, 0.8333, 0.2258], ["Ga", 0.0, 0.0, 0.2258], ["Ga", 0.1667, 0.3333, 0.2258], ["Ga", 0.3333, 0.6667, 0.2258], ["Ga", 0.3333, 0.1667, 0.2258], ["Ga", 0.5, 0.5, 0.2258], ["Ga", 0.6667, 0.8333, 0.2258], ["Ga", 0.5, 0.0, 0.2258], ["Ga", 0.6667, 0.3333, 0.2258], ["Ga", 0.8333, 0.6667, 0.2258], ["Ga", 0.8333, 0.1667, 0.2258], ["N", 0.1667, 0.6667, 0.2397], ["N", 0.3333, 1.0, 0.2397], ["N", 0.1667, 0.1667, 0.2397], ["N", 0.3333, 0.5, 0.2397], ["N", 0.5, 0.8333, 0.2397], ["N", 0.5, 0.3333, 0.2397], ["N", 0.6667, 0.6667, 0.2397], ["N", 0.8333, 1.0, 0.2397], ["N", 0.6667, 0.1667, 0.2397], ["N", 0.8333, 0.5, 0.2397], ["N", 0.0, 0.8333, 0.2397], ["N", 1.0, 0.3333, 0.2397], ["H", 0.3333, 1.0, 0.2619], ["H", 0.1667, 0.1667, 0.2619], ["H", 0.3333, 0.5, 0.2619], ["H", 0.5, 0.8333, 0.2619], ["H", 0.6667, 0.6667, 0.2619], ["H", 0.6667, 0.1667, 0.2619], ["H", 0.8333, 0.5, 0.2619], ["H", 0.0, 0.8333, 0.2619], ["H", 1.0, 0.3333, 0.2619], ["O", 0.5355, 0.6521, 0.8383], ["Al", 0.5729, 0.3912, 0.7329], ["Al", 0.5209, 0.9231, 0.898], ["Mg", 0.9899, 0.339, 0.6676], ["O", 0.2313, 0.359, 0.8673], ["O", 0.1418, 0.1595, 0.7195], ["Mg", 0.03, 0.171, 0.9336], ["Al", 0.3313, 0.9988, 0.882], ["Al", 0.4856, 0.3488, 0.6683], ["O", 0.3555, 0.8065, 0.6982], ["O", 0.4615, 0.1183, 0.8115], ["O", 0.6464, 0.3118, 0.7551], ["O", 0.1889, 0.5146, 0.6968], ["Mg", 0.6289, 0.5839, 0.8008], ["Al", 0.8536, 0.6795, 0.8806], ["Mg", 0.4583, 0.1467, 0.7687], ["Al", 0.3614, 0.6607, 0.719], ["N", 0.6808, 0.8427, 0.9587], ["O", 0.3413, 0.1589, 0.9607], ["Al", 0.1288, 0.0379, 0.7907], ["Mg", 0.0504, 0.2025, 0.8347], ["O", 0.5385, 0.7908, 0.736], ["Al", 0.8325, 0.0023, 0.6641], ["O", 0.6162, 0.435, 0.6962], ["O", 0.3427, 0.4927, 0.7449], ["O", 0.2025, 0.6077, 0.9047], ["O", 0.2354, 0.0449, 0.9078], ["O", 0.8716, 0.1295, 0.8583], ["Al", 0.3859, 0.208, 0.8281], ["Al", 0.6832, 0.4166, 0.8349], ["O", 0.6948, 0.7857, 0.7938], ["Mg", 0.0599, 0.9007, 0.8493], ["Mg", 0.9411, 0.7192, 0.7271], ["Al", 0.2243, 0.0554, 0.726], ["O", 0.7657, 0.3605, 0.9051], ["Mg", 0.8417, 0.8253, 0.9402], ["Al", 0.9835, 0.8043, 0.6704], ["O", 0.357, 0.0553, 0.7048], ["O", 0.987, 0.6592, 0.6913], ["O", 0.0709, 0.9122, 0.7084], ["O", 0.0027, 0.5223, 0.9586], ["O", 0.3625, 0.1741, 0.8652], ["O", 0.9771, 0.0736, 0.7874], ["O", 0.0592, 0.4714, 0.8568], ["Al", 0.3155, 0.5002, 0.6705], ["O", 0.5061, 0.3908, 0.823], ["O", 0.3578, 0.889, 0.9111], ["Al", 0.9915, 0.668, 0.9447], ["O", 0.9916, 0.4982, 0.649], ["N", 0.8223, 0.153, 0.6501], ["O", 0.6226, 0.076, 0.7034], ["Mg", 0.2643, 0.7901, 0.78], ["Mg", 0.6293, 0.7008, 0.8766], ["Al", 0.7733, 0.4792, 0.7683], ["Al", 0.5624, 0.9065, 0.7653], ["O", 0.3199, 0.648, 0.6478], ["O", 0.7372, 0.0636, 0.7597], ["Mg", 0.3673, 0.4652, 0.8363], ["O", 0.7035, 0.2725, 0.8425], ["Mg", 0.1119, 0.6784, 0.8746], ["Al", 0.2897, 0.333, 0.7267], ["O", 0.5125, 0.324, 0.9166], ["Mg", 0.33, 0.0025, 0.6637], ["O", 0.5054, 0.0249, 0.8695], ["Al", 0.5647, 0.7979, 0.8166], ["O", 0.6732, 0.844, 0.6513], ["O", 0.355, 0.6896, 0.9582], ["O", 0.2341, 0.2772, 0.9207], ["N", 0.991, 0.9852, 0.6555], ["O", 0.9259, 0.5628, 0.7487], ["O", 0.7119, 0.6363, 0.91], ["Al", 0.9646, 0.6766, 0.8136], ["O", 0.7015, 0.3042, 0.9617], ["Mg", 0.673, 0.7248, 0.7355], ["O", 0.5014, 0.4939, 0.6474], ["O", 0.8539, 0.6749, 0.9615], ["O", 0.8779, 0.8584, 0.7493], ["O", 0.2306, 0.6413, 0.7494], ["Al", 0.9074, 0.1872, 0.7765], ["O", 0.2148, 0.8726, 0.859], ["N", 0.7853, 0.535, 0.8054], ["N", 0.0078, 0.8609, 0.805], ["O", 0.2252, 0.1765, 0.8142], ["Al", 0.8714, 0.8837, 0.7868], ["O", 0.9525, 0.285, 0.7438], ["O", 0.9611, 0.6846, 0.8517], ["Mg", 0.8801, 0.3455, 0.938], ["O", 0.8673, 0.1674, 0.9594], ["Mg", 0.1697, 0.1798, 0.67], ["O", 0.229, 0.0194, 0.7632], ["Al", 0.2655, 0.7392, 0.9334], ["O", 0.468, 0.6387, 0.6902], ["Al", 0.6816, 0.1726, 0.6686], ["Al", 0.188, 0.9968, 0.9442], ["Al", 0.7456, 0.0082, 0.9402], ["Al", 0.3183, 0.5837, 0.7748], ["Mg", 0.5148, 0.6779, 0.9397], ["Al", 0.0862, 0.4774, 0.8181], ["Al", 0.8943, 0.0075, 0.8771], ["O", 0.0979, 0.6354, 0.8047], ["Mg", 0.1543, 0.6602, 0.6721], ["Mg", 0.0433, 0.4888, 0.7322], ["O", 0.1662, 0.3443, 0.6503], ["O", 0.5078, 0.0083, 0.651], ["Mg", 0.8253, 0.4856, 0.6744], ["O", 0.977, 0.6845, 0.9069], ["O", 0.8272, 0.6644, 0.65], ["O", 0.8362, 0.828, 0.8682], ["N", 0.0344, 0.0038, 0.9568], ["Al", 0.5821, 0.0936, 0.8348], ["O", 0.3973, 0.271, 0.7413], ["O", 0.7009, 0.5127, 0.8669], ["Al", 0.2336, 0.1939, 0.8862], ["O", 0.0738, 0.0748, 0.8671], ["Mg", 0.6552, 0.6629, 0.6707], ["O", 0.4464, 0.9702, 0.7544], ["O", 0.6278, 0.9767, 0.8204], ["O", 0.6346, 0.0538, 0.9225], ["O", 0.8321, 0.3092, 0.695], ["O", 0.8065, 0.7765, 0.6996], ["O", 0.1539, 0.8354, 0.6509], ["Al", 0.3866, 0.3177, 0.9402], ["Al", 0.7986, 0.1649, 0.7219], ["N", 0.4312, 0.7596, 0.79], ["O", 0.5397, 0.7763, 0.8999], ["Mg", 0.5971, 0.2078, 0.9279], ["Mg", 0.8517, 0.2896, 0.8728], ["O", 0.4611, 0.4804, 0.9589], ["O", 0.2464, 0.4839, 0.8069], ["O", 0.9995, 0.3134, 0.9088], ["O", 0.8556, 0.0492, 0.703], ["Mg", 0.4869, 0.8119, 0.6671], ["Al", 0.1424, 0.4378, 0.8884], ["Al", 0.9331, 0.9522, 0.7157], ["N", 0.169, 0.8189, 0.9553], ["Al", 0.4488, 0.9701, 0.716], ["O", 0.3453, 0.1841, 0.651], ["O", 0.339, 0.3584, 0.6893], ["O", 0.6546, 0.5506, 0.754], ["Al", 0.6723, 0.4543, 0.9039], ["O", 0.8617, 0.9998, 0.9143], ["O", 0.9738, 0.3031, 0.8062], ["O", 0.644, 0.3084, 0.6518]]}, "structure_after_r2scan": {"lattice_angstrom": [[9.567, 5.524, 0.0], [-9.567, 5.524, 0.0], [0.0, 0.0, 46.012]], "sites_fractional": [["Ga", 0.9963, 0.4992, 0.6098], ["Ga", 0.161, 0.8313, 0.6098], ["Ga", 0.9976, 0.996, 0.6132], ["Ga", 0.1636, 0.3343, 0.6097], ["Ga", 0.3284, 0.6625, 0.6083], ["Ga", 0.3334, 0.1707, 0.6095], ["Ga", 0.4997, 0.5002, 0.607], ["Ga", 0.6675, 0.8363, 0.6091], ["Ga", 0.5022, 0.0019, 0.6098], ["Ga", 0.6636, 0.329, 0.6098], ["Ga", 0.831, 0.6657, 0.6096], ["Ga", 0.8314, 0.1652, 0.6097], ["N", 0.1636, 0.6672, 0.5956], ["N", 0.3317, 0.0005, 0.5972], ["N", 0.1639, 0.1655, 0.5971], ["N", 0.331, 0.4975, 0.5949], ["N", 0.498, 0.8328, 0.5963], ["N", 0.4998, 0.3322, 0.5952], ["N", 0.666, 0.6692, 0.5954], ["N", 0.8349, 0.9991, 0.5956], ["N", 0.6649, 0.1659, 0.595], ["N", 0.8282, 0.4974, 0.596], ["N", 0.9977, 0.8328, 0.5959], ["N", 0.9985, 0.3337, 0.5955], ["Ga", 0.1658, 0.6668, 0.5534], ["Ga", 0.3332, 1.0, 0.5539], ["Ga", 0.1654, 0.166, 0.5541], ["Ga", 0.3324, 0.4992, 0.5529], ["Ga", 0.5002, 0.8336, 0.5535], ["Ga", 0.5003, 0.3327, 0.553], ["Ga", 0.6674, 0.6678, 0.5532], ["Ga", 0.8344, 0.0002, 0.5537], ["Ga", 0.6668, 0.1668, 0.5532], ["Ga", 0.8326, 0.4996, 0.5536], ["Ga", 0.9996, 0.834, 0.5537], ["Ga", 0.9997, 0.3333, 0.5535], ["N", 0.0, 0.5, 0.5394], ["N", 0.1667, 0.8333, 0.5394], ["N", 0.0, 0.0, 0.5394], ["N", 0.1667, 0.3333, 0.5394], ["N", 0.3333, 0.6667, 0.5394], ["N", 0.3333, 0.1667, 0.5394], ["N", 0.5, 0.5, 0.5394], ["N", 0.6667, 0.8333, 0.5394], ["N", 0.5, 0.0, 0.5394], ["N", 0.6667, 0.3333, 0.5394], ["N", 0.8333, 0.6667, 0.5394], ["N", 0.8333, 0.1667, 0.5394], ["Ga", 0.0, 0.5, 0.4969], ["Ga", 0.1667, 0.8333, 0.4969], ["Ga", 0.0, 0.0, 0.4969], ["Ga", 0.1667, 0.3333, 0.4969], ["Ga", 0.3333, 0.6667, 0.4969], ["Ga", 0.3333, 0.1667, 0.4969], ["Ga", 0.5, 0.5, 0.4969], ["Ga", 0.6667, 0.8333, 0.4969], ["Ga", 0.5, 0.0, 0.4969], ["Ga", 0.6667, 0.3333, 0.4969], ["Ga", 0.8333, 0.6667, 0.4969], ["Ga", 0.8333, 0.1667, 0.4969], ["N", 0.1667, 0.6667, 0.483], ["N", 0.3333, 1.0, 0.483], ["N", 0.1667, 0.1667, 0.483], ["N", 0.3333, 0.5, 0.483], ["N", 0.5, 0.8333, 0.483], ["N", 0.5, 0.3333, 0.483], ["N", 0.6667, 0.6667, 0.483], ["N", 0.8333, 1.0, 0.483], ["N", 0.6667, 0.1667, 0.483], ["N", 0.8333, 0.5, 0.483], ["N", 0.0, 0.8333, 0.483], ["N", 1.0, 0.3333, 0.483], ["Ga", 0.1667, 0.6667, 0.4405], ["Ga", 0.3333, 1.0, 0.4405], ["Ga", 0.1667, 0.1667, 0.4405], ["Ga", 0.3333, 0.5, 0.4405], ["Ga", 0.5, 0.8333, 0.4405], ["Ga", 0.5, 0.3333, 0.4405], ["Ga", 0.6667, 0.6667, 0.4405], ["Ga", 0.8333, 1.0, 0.4405], ["Ga", 0.6667, 0.1667, 0.4405], ["Ga", 0.8333, 0.5, 0.4405], ["Ga", 0.0, 0.8333, 0.4405], ["Ga", 1.0, 0.3333, 0.4405], ["N", 0.0, 0.5, 0.4265], ["N", 0.1667, 0.8333, 0.4265], ["N", 0.0, 0.0, 0.4265], ["N", 0.1667, 0.3333, 0.4265], ["N", 0.3333, 0.6667, 0.4265], ["N", 0.3333, 0.1667, 0.4265], ["N", 0.5, 0.5, 0.4265], ["N", 0.6667, 0.8333, 0.4265], ["N", 0.5, 0.0, 0.4265], ["N", 0.6667, 0.3333, 0.4265], ["N", 0.8333, 0.6667, 0.4265], ["N", 0.8333, 0.1667, 0.4265], ["Ga", 0.0, 0.5, 0.384], ["Ga", 0.1667, 0.8333, 0.384], ["Ga", 0.0, 0.0, 0.384], ["Ga", 0.1667, 0.3333, 0.384], ["Ga", 0.3333, 0.6667, 0.384], ["Ga", 0.3333, 0.1667, 0.384], ["Ga", 0.5, 0.5, 0.384], ["Ga", 0.6667, 0.8333, 0.384], ["Ga", 0.5, 0.0, 0.384], ["Ga", 0.6667, 0.3333, 0.384], ["Ga", 0.8333, 0.6667, 0.384], ["Ga", 0.8333, 0.1667, 0.384], ["N", 0.1667, 0.6667, 0.3701], ["N", 0.3333, 1.0, 0.3701], ["N", 0.1667, 0.1667, 0.3701], ["N", 0.3333, 0.5, 0.3701], ["N", 0.5, 0.8333, 0.3701], ["N", 0.5, 0.3333, 0.3701], ["N", 0.6667, 0.6667, 0.3701], ["N", 0.8333, 1.0, 0.3701], ["N", 0.6667, 0.1667, 0.3701], ["N", 0.8333, 0.5, 0.3701], ["N", 0.0, 0.8333, 0.3701], ["N", 1.0, 0.3333, 0.3701], ["H", 0.3333, 1.0, 0.3479], ["H", 0.1667, 0.1667, 0.3479], ["H", 0.3333, 0.5, 0.3479], ["H", 0.5, 0.8333, 0.3479], ["H", 0.6667, 0.6667, 0.3479], ["H", 0.6667, 0.1667, 0.3479], ["H", 0.8333, 0.5, 0.3479], ["H", 0.0, 0.8333, 0.3479], ["H", 1.0, 0.3333, 0.3479], ["Ga", 0.9994, 0.5054, 0.9987], ["Ga", 0.164, 0.8284, 0.997], ["Ga", 0.0035, 0.9982, 0.9964], ["Ga", 0.169, 0.3356, 0.0075], ["Ga", 0.3337, 0.6713, 0.998], ["Ga", 0.3371, 0.168, 0.0007], ["Ga", 0.4995, 0.4997, 0.9986], ["Ga", 0.6727, 0.8372, 0.9986], ["Ga", 0.5024, 0.9996, 0.0073], ["Ga", 0.6718, 0.3331, 0.999], ["Ga", 0.8341, 0.668, 0.0011], ["Ga", 0.8371, 0.1637, 0.9995], ["N", 0.1682, 0.6668, 0.0134], ["N", 0.3324, 0.9979, 0.0134], ["N", 0.1705, 0.1689, 0.0143], ["N", 0.3353, 0.5057, 0.0138], ["N", 0.5006, 0.8317, 0.0144], ["N", 0.5039, 0.335, 0.0132], ["N", 0.6641, 0.6649, 0.0135], ["N", 0.8407, 0.002, 0.0142], ["N", 0.6713, 0.1649, 0.0148], ["N", 0.8338, 0.4999, 0.0145], ["N", 0.0043, 0.8345, 0.0143], ["N", 0.0006, 0.3371, 0.0131], ["Ga", 0.1668, 0.6672, 0.0556], ["Ga", 0.3308, 0.9986, 0.0566], ["Ga", 0.1658, 0.1642, 0.0568], ["Ga", 0.3358, 0.503, 0.0567], ["Ga", 0.5005, 0.8314, 0.0568], ["Ga", 0.5014, 0.3344, 0.0558], ["Ga", 0.6668, 0.6666, 0.0558], ["Ga", 0.8348, 0.9998, 0.0558], ["Ga", 0.6688, 0.1681, 0.0571], ["Ga", 0.8335, 0.5006, 0.0562], ["Ga", 0.0007, 0.8339, 0.0558], ["Ga", 0.9981, 0.3342, 0.0566], ["N", 0.0, 0.5, 0.0704], ["N", 0.1667, 0.8333, 0.0704], ["N", 0.0, 0.0, 0.0704], ["N", 0.1667, 0.3333, 0.0704], ["N", 0.3333, 0.6667, 0.0704], ["N", 0.3333, 0.1667, 0.0704], ["N", 0.5, 0.5, 0.0704], ["N", 0.6667, 0.8333, 0.0704], ["N", 0.5, 0.0, 0.0704], ["N", 0.6667, 0.3333, 0.0704], ["N", 0.8333, 0.6667, 0.0704], ["N", 0.8333, 0.1667, 0.0704], ["Ga", 0.0, 0.5, 0.1129], ["Ga", 0.1667, 0.8333, 0.1129], ["Ga", 0.0, 0.0, 0.1129], ["Ga", 0.1667, 0.3333, 0.1129], ["Ga", 0.3333, 0.6667, 0.1129], ["Ga", 0.3333, 0.1667, 0.1129], ["Ga", 0.5, 0.5, 0.1129], ["Ga", 0.6667, 0.8333, 0.1129], ["Ga", 0.5, 0.0, 0.1129], ["Ga", 0.6667, 0.3333, 0.1129], ["Ga", 0.8333, 0.6667, 0.1129], ["Ga", 0.8333, 0.1667, 0.1129], ["N", 0.1667, 0.6667, 0.1268], ["N", 0.3333, 1.0, 0.1268], ["N", 0.1667, 0.1667, 0.1268], ["N", 0.3333, 0.5, 0.1268], ["N", 0.5, 0.8333, 0.1268], ["N", 0.5, 0.3333, 0.1268], ["N", 0.6667, 0.6667, 0.1268], ["N", 0.8333, 1.0, 0.1268], ["N", 0.6667, 0.1667, 0.1268], ["N", 0.8333, 0.5, 0.1268], ["N", 0.0, 0.8333, 0.1268], ["N", 1.0, 0.3333, 0.1268], ["Ga", 0.1667, 0.6667, 0.1693], ["Ga", 0.3333, 1.0, 0.1693], ["Ga", 0.1667, 0.1667, 0.1693], ["Ga", 0.3333, 0.5, 0.1693], ["Ga", 0.5, 0.8333, 0.1693], ["Ga", 0.5, 0.3333, 0.1693], ["Ga", 0.6667, 0.6667, 0.1693], ["Ga", 0.8333, 1.0, 0.1693], ["Ga", 0.6667, 0.1667, 0.1693], ["Ga", 0.8333, 0.5, 0.1693], ["Ga", 0.0, 0.8333, 0.1693], ["Ga", 1.0, 0.3333, 0.1693], ["N", 0.0, 0.5, 0.1832], ["N", 0.1667, 0.8333, 0.1832], ["N", 0.0, 0.0, 0.1832], ["N", 0.1667, 0.3333, 0.1832], ["N", 0.3333, 0.6667, 0.1832], ["N", 0.3333, 0.1667, 0.1832], ["N", 0.5, 0.5, 0.1832], ["N", 0.6667, 0.8333, 0.1832], ["N", 0.5, 0.0, 0.1832], ["N", 0.6667, 0.3333, 0.1832], ["N", 0.8333, 0.6667, 0.1832], ["N", 0.8333, 0.1667, 0.1832], ["Ga", 0.0, 0.5, 0.2258], ["Ga", 0.1667, 0.8333, 0.2258], ["Ga", 0.0, 0.0, 0.2258], ["Ga", 0.1667, 0.3333, 0.2258], ["Ga", 0.3333, 0.6667, 0.2258], ["Ga", 0.3333, 0.1667, 0.2258], ["Ga", 0.5, 0.5, 0.2258], ["Ga", 0.6667, 0.8333, 0.2258], ["Ga", 0.5, 0.0, 0.2258], ["Ga", 0.6667, 0.3333, 0.2258], ["Ga", 0.8333, 0.6667, 0.2258], ["Ga", 0.8333, 0.1667, 0.2258], ["N", 0.1667, 0.6667, 0.2397], ["N", 0.3333, 1.0, 0.2397], ["N", 0.1667, 0.1667, 0.2397], ["N", 0.3333, 0.5, 0.2397], ["N", 0.5, 0.8333, 0.2397], ["N", 0.5, 0.3333, 0.2397], ["N", 0.6667, 0.6667, 0.2397], ["N", 0.8333, 1.0, 0.2397], ["N", 0.6667, 0.1667, 0.2397], ["N", 0.8333, 0.5, 0.2397], ["N", 0.0, 0.8333, 0.2397], ["N", 1.0, 0.3333, 0.2397], ["H", 0.3333, 1.0, 0.2619], ["H", 0.1667, 0.1667, 0.2619], ["H", 0.3333, 0.5, 0.2619], ["H", 0.5, 0.8333, 0.2619], ["H", 0.6667, 0.6667, 0.2619], ["H", 0.6667, 0.1667, 0.2619], ["H", 0.8333, 0.5, 0.2619], ["H", 0.0, 0.8333, 0.2619], ["H", 1.0, 0.3333, 0.2619], ["O", 0.5067, 0.6646, 0.8434], ["Al", 0.5767, 0.388, 0.7324], ["Al", 0.5142, 0.9313, 0.8979], ["Mg", 0.9893, 0.3408, 0.6684], ["O", 0.2189, 0.361, 0.8678], ["O", 0.1502, 0.1726, 0.7175], ["Mg", 0.0212, 0.1736, 0.9334], ["Al", 0.3226, 0.0035, 0.8814], ["Al", 0.4855, 0.3513, 0.6682], ["O", 0.346, 0.8052, 0.6979], ["O", 0.4498, 0.1265, 0.8111], ["O", 0.6463, 0.3076, 0.7551], ["O", 0.1844, 0.5144, 0.6967], ["Mg", 0.6201, 0.578, 0.7968], ["Al", 0.8423, 0.6826, 0.8805], ["Mg", 0.4461, 0.1479, 0.7682], ["Al", 0.3533, 0.6616, 0.7196], ["N", 0.6753, 0.8471, 0.9591], ["O", 0.3354, 0.1605, 0.9605], ["Al", 0.1152, 0.0391, 0.7906], ["Mg", 0.0379, 0.2029, 0.8343], ["O", 0.5268, 0.7985, 0.7359], ["Al", 0.8318, 0.0047, 0.6637], ["O", 0.6178, 0.43, 0.6957], ["O", 0.3444, 0.4981, 0.7446], ["O", 0.192, 0.6114, 0.9044], ["O", 0.2272, 0.0486, 0.9074], ["O", 0.8565, 0.1282, 0.858], ["Al", 0.3738, 0.2157, 0.8277], ["Al", 0.6721, 0.4209, 0.835], ["O", 0.6846, 0.7797, 0.7991], ["Mg", 0.0503, 0.9037, 0.849], ["Mg", 0.9188, 0.7077, 0.727], ["Al", 0.2048, 0.0489, 0.7256], ["O", 0.755, 0.3647, 0.9053], ["Mg", 0.8348, 0.8273, 0.9398], ["Al", 0.984, 0.8076, 0.6702], ["O", 0.3392, 0.0453, 0.7055], ["O", 0.9833, 0.6627, 0.6913], ["O", 0.0468, 0.9092, 0.7096], ["O", 0.993, 0.5231, 0.9587], ["O", 0.3518, 0.1786, 0.8647], ["O", 0.9616, 0.0703, 0.7873], ["O", 0.0465, 0.4721, 0.8567], ["Al", 0.3134, 0.5031, 0.6712], ["O", 0.4949, 0.3995, 0.8228], ["O", 0.3516, 0.8966, 0.9112], ["Al", 0.984, 0.6698, 0.9445], ["O", 0.991, 0.4994, 0.6493], ["N", 0.8211, 0.1546, 0.65], ["O", 0.6115, 0.0766, 0.7034], ["Mg", 0.2537, 0.7842, 0.7805], ["Mg", 0.6179, 0.708, 0.878], ["Al", 0.7716, 0.4732, 0.7688], ["Al", 0.5517, 0.9093, 0.7672], ["O", 0.3212, 0.6494, 0.648], ["O", 0.7261, 0.0634, 0.7592], ["Mg", 0.3562, 0.4747, 0.8373], ["O", 0.6908, 0.2756, 0.8425], ["Mg", 0.1007, 0.6813, 0.8743], ["Al", 0.2971, 0.3387, 0.7265], ["O", 0.5019, 0.3275, 0.9163], ["Mg", 0.3302, 0.0033, 0.6641], ["O", 0.4965, 0.0271, 0.8685], ["Al", 0.5496, 0.7981, 0.8178], ["O", 0.6714, 0.8461, 0.6508], ["O", 0.3479, 0.6919, 0.9581], ["O", 0.2241, 0.2786, 0.9209], ["N", 0.9892, 0.9858, 0.6551], ["O", 0.9197, 0.5588, 0.7483], ["O", 0.7001, 0.6385, 0.9106], ["Al", 0.9538, 0.6782, 0.8136], ["O", 0.6909, 0.3043, 0.9618], ["Mg", 0.6394, 0.707, 0.7326], ["O", 0.5064, 0.496, 0.6468], ["O", 0.848, 0.6778, 0.9617], ["O", 0.8445, 0.8446, 0.7503], ["O", 0.2208, 0.6363, 0.7494], ["Al", 0.8939, 0.1847, 0.7766], ["O", 0.2047, 0.8754, 0.859], ["N", 0.7764, 0.5331, 0.8052], ["N", 0.9979, 0.8617, 0.8047], ["O", 0.2109, 0.1788, 0.814], ["Al", 0.8558, 0.8794, 0.7877], ["O", 0.9431, 0.2819, 0.7438], ["O", 0.9501, 0.6878, 0.8517], ["Mg", 0.8688, 0.3464, 0.9378], ["O", 0.8597, 0.1693, 0.9594], ["Mg", 0.1689, 0.1826, 0.6713], ["O", 0.216, 0.0256, 0.7629], ["Al", 0.2607, 0.7435, 0.9328], ["O", 0.467, 0.6421, 0.691], ["Al", 0.6798, 0.1736, 0.6688], ["Al", 0.1813, 0.9986, 0.9437], ["Al", 0.7366, 0.0109, 0.9399], ["Al", 0.3086, 0.5794, 0.775], ["Mg", 0.5097, 0.6821, 0.94], ["Al", 0.0724, 0.4758, 0.8179], ["Al", 0.884, 0.0101, 0.8772], ["O", 0.086, 0.6348, 0.8049], ["Mg", 0.1523, 0.6625, 0.6728], ["Mg", 0.036, 0.4839, 0.7326], ["O", 0.1663, 0.3464, 0.6506], ["O", 0.5058, 0.0079, 0.6508], ["Mg", 0.8227, 0.4853, 0.6744], ["O", 0.9658, 0.689, 0.907], ["O", 0.8281, 0.6689, 0.6495], ["O", 0.8254, 0.8309, 0.8688], ["N", 0.0286, 0.0061, 0.9567], ["Al", 0.57, 0.0983, 0.8334], ["O", 0.4025, 0.2779, 0.7416], ["O", 0.6903, 0.5165, 0.8669], ["Al", 0.2233, 0.1972, 0.8861], ["O", 0.0627, 0.0777, 0.8673], ["Mg", 0.6519, 0.6643, 0.669], ["O", 0.4329, 0.9691, 0.7553], ["O", 0.609, 0.9807, 0.816], ["O", 0.6296, 0.062, 0.9222], ["O", 0.8269, 0.3071, 0.6948], ["O", 0.7839, 0.7632, 0.7], ["O", 0.1536, 0.8381, 0.6509], ["Al", 0.3766, 0.3189, 0.9402], ["Al", 0.7877, 0.1621, 0.7225], ["N", 0.4212, 0.7532, 0.7897], ["O", 0.5348, 0.7872, 0.9021], ["Mg", 0.5863, 0.212, 0.928], ["Mg", 0.8386, 0.2906, 0.8726], ["O", 0.4518, 0.4804, 0.9594], ["O", 0.2307, 0.479, 0.8067], ["O", 0.9881, 0.3155, 0.9085], ["O", 0.8441, 0.0438, 0.7028], ["Mg", 0.4863, 0.8158, 0.6681], ["Al", 0.1298, 0.4405, 0.8881], ["Al", 0.8977, 0.9301, 0.7167], ["N", 0.1625, 0.8204, 0.9551], ["Al", 0.4384, 0.9665, 0.7171], ["O", 0.3457, 0.1857, 0.6512], ["O", 0.3457, 0.3673, 0.6889], ["O", 0.6518, 0.5481, 0.7527], ["Al", 0.6616, 0.458, 0.9038], ["O", 0.8541, 0.0039, 0.9144], ["O", 0.9579, 0.3017, 0.8061], ["O", 0.6446, 0.3079, 0.651]]}, "definitions": "The barrier for holes is the channel's valence edge less the insulator's, and that for electrons is the insulator's conduction edge less the channel's. By our own rule, the glass's valence edge passes over one filled level for every 20 anions, which in oxides usually puts it 0.2 to 0.7 eV under the highest, and with nitrogen can put it further. Its conduction edge passes over up to as many empty levels that are spread over fewer than ten atoms.", "run_times": ["r²SCAN and HSE06 on the channel's crystal (4 atoms): 11 s on 16 vCPUs (Intel Xeon).", "melt, quench and vibrations of the glass with PET-MAD, 6 runs (130 atoms): 2,244 to 2,586 s each on 4 vCPUs (AMD EPYC).", "r²SCAN relaxation of the glass in the DFT code, 6 runs (130 atoms): 217 to 1,119 s each on 16 vCPUs (Intel Xeon).", "levels of the glass in the DFT code, once with HSE06 and twice with dielectric-dependent PBE0, 6 runs (130 atoms): 269 to 366 s each on 16 vCPUs (Intel Xeon).", "melt and quench of the insulator on the channel with PET-MAD, 10 runs (311 atoms): 1,454 to 2,115 s each on 16 vCPUs (AMD EPYC).", "r²SCAN relaxation of the stack in the DFT code, 10 runs (401 atoms): 315 to 1,125 s each on 16 vCPUs (Intel Xeon)."]}